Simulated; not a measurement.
{"formula": "CaMn2I6", "space_group": "P-31m", "property": "altermagnetism and spin splitting", "method": {"name": "r²SCAN+U+rVV10 (U = 1.7 eV on Mn)", "program": "dft", "known_error": "Its classing of a given order agreed with a second analysis for all 137 antiferromagnets in our tests, so it is as sure as the calculated order and structure."}, "notes": ["The values leave out spin–orbit coupling.", "The remaining notes are on the crystal's structure and ground state.", "In our tests on five chlorides and bromides, the gap in r²SCAN with a U was up to 1.5 eV too narrow.", "With spin–orbit coupling a gap in r²SCAN+U+rVV10 is usually too narrow, so it needn't be nearer the real one than the gap without.", "r²SCAN+U+rVV10 can choose the wrong magnetic order, or give one to a crystal that really has none."], "caution": "The crystal's structure or ground state is in some doubt; see the notes after the results.", "structure": {"cell": {"a": 7.362, "c": 6.933}, "sites": [["Ca", "1a", 0, 0, 0], ["Mn", "2c", "1/3", "2/3", 0], ["I", "6k", 0.3513, 0, 0.2456]], "relaxed_in": "r²SCAN+U+rVV10 (U = 1.7 eV on Mn)", "starting_structure": "a guess, made by putting other elements into another crystal's structure, and relaxing or resizing it with learned potentials"}, "values": {"is_altermagnet": false, "largest_spin_moment_within_a_sphere_μB": 4.64}, "ground_state": {"method": "r²SCAN+U+rVV10", "program": "dft", "energy_above_hull_meV_per_atom": 11, "magnetic_order": "antiferromagnetic"}, "notes_on_the_results": {"notes": ["In the calculated order, spins are parallel out to 4.25 Å, and opposed in all of the Mn–Mn pairs at 6.93 Å and in none at 7.36 Å. The real crystal's pattern can be another.", "It isn't an altermagnet, since a translation takes one spin's atoms to the other's, which makes the two spins' bands the same at every k-point. None of the orders that were searched is one.", "The remaining notes are on the crystal's structure and ground state.", "The ground state's band edges weren't searched for again with spin–orbit coupling, so its gap with that may be too wide."]}}